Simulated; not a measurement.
{"formula": "AgScSbS4", "space_group": "Imma", "property": "band gap", "method": {"name": "HSE06, without phonons or spin–orbit coupling, but for the values that name the coupling", "program": "dft", "known_error": "In our tests HSE06 closed several narrow gaps, of up to 0.3 eV, and an optical one of 0.75 eV. A zero can also be false where the real crystal has a lower symmetry."}, "notes": ["The calculation keeps the crystal's symmetry, so it could miss a gap that needs orbitals or charges to order, or atoms to pair."], "structure": {"cell": {"a": 7.579, "b": 7.683, "c": 10.898}, "sites": [["Ag", "4e", 0, 0.25, 0.6376], ["Sc", "4c", 0.25, 0.25, 0.25], ["Sb", "4a", 0, 0, 0], ["S", "8h", 0, 0.0217, 0.2385], ["S", "8i", 0.2423, 0.25, 0.0114]], "relaxed_in": "r²SCAN", "starting_structure": "a calculated one from the Alexandria database"}, "values": {"band_gap_eV": 0.0, "band_gap_with_spin_orbit_eV": 0.0}, "ground_state": {"method": "r²SCAN", "program": "dft", "energy_above_hull_meV_per_atom": 23, "band_gap_eV": 0.0, "band_gap_with_spin_orbit_eV": 0.0, "magnetic_order": "none"}, "notes_on_the_results": {"notes": ["When HSE06 is made self-consistent with spin–orbit coupling, there is still no gap."]}, "run_times": {"this_property": ["HSE06 single point with band energies (14 atoms, 48 k-points, bands at 5 k-points): 3.2 min on 16 vCPUs (Intel Xeon).", "HSE06 single point (14 atoms, 48 k-points): 56 s on 16 vCPUs (AMD EPYC).", "r²SCAN+SOC single point with band energies (14 atoms, 108 k-points, with a search for the band edges over many further k-points): 20 s on 16 vCPUs (AMD EPYC).", "HSE06+SOC single point with band energies (14 atoms, 48 k-points, bands at 2 k-points): 8.4 min on 32 vCPUs (AMD EPYC).", "Together these used 5.7 vCPU-hours."]}}